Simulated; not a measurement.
{"formula": "HfRuGe2", "space_group": "Pbam", "property": "orbital make-up of the electronic states", "method": {"name": "r²SCAN, with Löwdin's projections of the states", "program": "our DFT code", "known_error": "In our tests on 61 crystals, our DFT code and VASP agreed within 0.05 eV on a centre and 1 point on a share nine times in ten, but another choice of orbitals often changes a share by 10 to 60% of itself, and typically moves a centre by 0.1 eV, or by 0.3 for an early metal's d and 0.7 for a metal's p."}, "notes": ["Our DFT code projects the states on free atoms' orbitals, made orthogonal by Löwdin's method, and our own script averages over energy, so counts and shares are approximate.", "A shell's centre is the mean energy of the middle 80% of its filled states, over all its element's atoms, and its marks are the means around their 10% and 90% points. Its count includes its share of the bonds, so a formally empty shell has one too.", "Energies are from the Fermi level, and states are counted down to −12 eV, or −17 for Hf 5d, Ge 4s and Ge 4p. A shell may have gaps between its marks, so its centre is a mean and needn't be a level. Weight in a distant band can pull a mark far out, and the centre too.", "Densities of states are of both spins, and are converged to about 5%, except beside narrow peaks and in dips. Those at the Fermi level are averaged over about 0.1 eV, so beside a steep edge they take in its tail.", "The rest of the states lies in shells that aren't named, such as most elements' outer s, or in no orbital, as between the atoms. Most metals' empty p shells aren't projected on, so their neighbours' counts and shares take in part of that weight.", "These states are calculated without spin–orbit coupling, which would split Hf 5d."], "structure": {"cell": {"a": 9.253, "b": 10.393, "c": 8.041}, "sites": [["Hf", "4g", 0.1638, 0.1792, 0], ["Hf", "8i", 0.176, 0.4493, 0.2388], ["Ru", "4e", 0, 0, 0.2457], ["Ru", "8i", 0.0918, 0.7393, 0.2531], ["Ge", "4g", 0.0395, 0.6147, 0], ["Ge", "4g", 0.131, 0.896, 0], ["Ge", "4h", 0.0353, 0.6137, 0.5], ["Ge", "4h", 0.1332, 0.9018, 0.5], ["Ge", "8i", 0.1584, 0.1805, 0.3473]], "relaxed_in": "r²SCAN", "starting_structure": "a calculated one from the Materials Project"}, "values": {"filled_shells": {"Hf 5d": {"electrons_per_atom": 3.1, "centre_eV": -3.07, "lower_mark_eV": -8.0, "upper_mark_eV": -0.6}, "Ru 4d": {"electrons_per_atom": 7.5, "centre_eV": -2.96, "lower_mark_eV": -5.7, "upper_mark_eV": -0.9}, "Ge 4s": {"electrons_per_atom": 1.3, "centre_eV": -9.53, "lower_mark_eV": -11.9, "upper_mark_eV": -4.9}, "Ge 4p": {"electrons_per_atom": 2.7, "centre_eV": -4.07, "lower_mark_eV": -8.0, "upper_mark_eV": -1.5}}, "states_at_the_fermi_level_per_eV_per_atom": 0.36, "mean_states_per_eV_per_atom_in_ranges_from_the_fermi_level": {"−1.5 to 0 eV": 0.49, "−0.3 to 0 eV": 0.31, "0 to 0.3 eV": 0.48, "0 to 1.5 eV": 0.49}, "shares_at_the_fermi_level_percent": {"Hf 5d": 39, "Ru 4d": 39, "Ge 4p": 16, "Ge 4s": 2, "the rest": 3}, "states_at_the_fermi_level_per_eV_per_atom_of_its_element": {"Hf 5d": 0.57, "Ru 4d": 0.56, "Ge 4s": 0.017, "Ge 4p": 0.12}}, "ground_state": {"method": "r²SCAN", "program": "our DFT code", "energy_above_hull_meV_per_atom": 35, "magnetic_order": "none"}, "notes_on_the_results": {"notes": ["Within 1.5 eV of the Fermi level the density of states, per eV and atom and averaged over about 0.1 eV, is highest (0.64) at −1.30 eV. Within 1.5 eV of the Fermi level it is lowest (0.31) at −0.15 eV."]}, "run_times": {"this_property": ["Our DFT code, r²SCAN single point with density of states (48 atoms, 80 k-points, 392-point k-mesh for the density of states): 13 min on 16 vCPUs (Intel Xeon)."]}}